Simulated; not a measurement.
{"formula": "HfNiSn", "space_group": "F-43m", "property": "the elastic constants, and the bulk, shear and Young's moduli", "method": {"name": "small strains, starting from the crystal as relaxed in r²SCAN+D4", "program": "our DFT code", "run_in": "r²SCAN+D4", "as_run": ["Our DFT code strained the relaxed crystal, in r²SCAN+D4."], "in_general": "The cell is strained slightly along each independent direction, its atoms are relaxed, and the elastic constants are read from the stresses, in the ground state's own method and magnetic order. The moduli are Hill's means for a dense polycrystal at 0 K. They say how a perfect crystal gives at first, and nothing of when it yields or breaks. Our DFT code, VASP or ABINIT gives the forces and stresses, and our own scripts fit the constants to them. Outside our DFT code they also relax the atoms, and they correct VASP's stress for its cutoff."}, "notes": ["Our DFT code strained the relaxed crystal, in r²SCAN+D4."], "structure": {"cell": {"a": 6.064}, "sites": [["Hf", "4a", 0, 0, 0], ["Ni", "4c", 0.25, 0.25, 0.25], ["Sn", "4b", 0.5, 0.5, 0.5]], "relaxed_in": "r²SCAN+D4", "starting_structure": "a calculated one from the Materials Project"}, "values": {"bulk_modulus_in_GPa": 141, "shear_modulus_in_GPa": 88, "Young's_modulus_in_GPa": 218}, "notes_on_the_results": {"notes": ["Elastic constants in GPa (atoms relaxed under strains of about 1%): C₁₁ = 270, C₁₂ = 76.0, C₄₄ = 82.3.", "A polycrystal, by Hill's mean: bulk modulus 141 GPa, shear modulus 87.8 GPa, Young's modulus 218 GPa, Poisson's ratio 0.24.", "A scan of these strained cells with the program dftd4 found no sharp step in D4."]}, "run_times": {"this_calculation": ["Our DFT code, r²SCAN+D4 relaxation in a fixed cell for the elastic constants, 3 runs (3 atoms, 1,024 k-points): from 6 s (1 step) to 46 s (5 steps) on 4 vCPUs, summing to 98 s.", "dftd4, D4 dispersion coefficients under strain (3 atoms): 1 s on 4 vCPUs (AMD EPYC).", "Together these used 6.6 vCPU-minutes."]}}